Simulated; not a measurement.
{"formula": "ZnCoGe2O6", "space_group": "P-1", "property": "effective masses", "method": {"name": "r²SCAN+U without spin–orbit coupling or phonons, as the bare bands' conductivity masses, averaged over each edge's carriers at 300 K", "program": "The DFT code and BoltzTraP2 26.3.1"}, "notes": ["A carrier's mass is the harmonic mean over directions.", "The distance to the next band is the least at one k-point, among the states within 0.1 eV of the edge.", "The moments are held in their order, which a real crystal may have lost at 300 K. Another order, even of nearly the same energy, can halve or double a heavy mass.", "Values are capped at 50 mₑ. A heavier mass is only rough, and the interpolation's noise can make it far too light.", "These masses can depend strongly on the U, and with the same U two codes differed by a quarter in one of our tests. Real carriers in such a crystal may hop as small polarons, which are left out.", "The remaining notes are on the crystal's structure and ground state.", "In our tests on oxides, the gap in r²SCAN with a U missed measured ones by 0.5 eV on average, and was about as often too wide as too narrow.", "r²SCAN+U can choose the wrong magnetic order, or give one to a crystal that really has none.", "With a U, an order of the d orbitals can distort a crystal far more than it really does."], "caution": "Some of these results are doubtful; see the notes after them.", "values": {"electron_mass_mₑ": 0.33, "electron_masses_by_direction_mₑ": {"at 3° from the normal to the bc plane": 0.3, "at 16° from [011]": 0.34, "at 16° from [01−1]": 0.35}, "electron_density_of_states_mass_mₑ": 0.32, "effective_density_of_conduction_states_at_300_K_per_cm3": 4.6e+18, "distance_to_the_next_conduction_band_of_its_spin_eV": 1.4, "hole_mass_mₑ": "over 50", "hole_masses_by_direction_mₑ": {"at 9° from a": "over 50", "at 15° from [1−1−1]": "over 50", "at 12° from [01−1]": "over 50"}, "hole_density_of_states_mass_mₑ": 21, "effective_density_of_valence_states_at_300_K_per_cm3": 2.5e+21, "distance_to_the_next_valence_band_of_its_spin_eV": 0.01}, "structure": {"cell": {"a": 5.188, "b": 6.65, "c": 6.651, "alpha": 85.64, "beta": 81.08, "gamma": 80.69}, "sites": [["Zn", "2i", 0.2494, 0.264, 0.233], ["Co", "2i", 0.251, 0.9089, 0.5937], ["Ge", "2i", 0.2192, 0.7914, 0.1063], ["Ge", "2i", 0.2798, 0.3939, 0.707], ["O", "2i", 0.0829, 0.2928, 0.9261], ["O", "2i", 0.1114, 0.6276, 0.6393], ["O", "2i", 0.1356, 0.9724, 0.2916], ["O", "2i", 0.3643, 0.2063, 0.5279], ["O", "2i", 0.3862, 0.8597, 0.8732], ["O", "2i", 0.4184, 0.573, 0.2082]], "relaxed_in": "r²SCAN+U (U = 2.3 eV on Co)", "starting_structure": "a calculated one from the Materials Project"}, "ground_state": {"method": "r²SCAN+U", "program": "dft", "energy_above_hull_meV_per_atom": 38, "magnetic_order": "antiferromagnetic"}, "notes_on_the_results": {"notes": ["Holes: 50 mₑ at 9° from a, 76 at 15° from [1−1−1] and 110 at 12° from [01−1], with a harmonic mean of 71. Their density-of-states mass, with all bands and valleys, is 21.4 mₑ. At the edge's own wavevector, the next band of its spin lies 0.15 eV lower. Among the states within 0.1 eV of the edge, that vertical distance falls to about 0.01 eV.", "The magnetic cell is twice as large as the crystal's primitive cell. That folds the bands, so the next band can be the same one, brought from another wavevector.", "The remaining notes are on the crystal's structure and ground state.", "The crystal's structure is within 0.1 Å of space group C2/c.", "The crystal's relaxation began in space group C2/c with 20 atoms in the primitive cell, and didn't keep that symmetry."], "on_the_method": {"known_error": "We have no test on magnets or on bands as narrow as its holes', whose masses depend strongly on the functional and the U, and whose real carriers often hop as small polarons."}}, "run_times": {"this_property": ["r²SCAN+U single point with band energies, 9 runs (40 atoms, 96 k-points, spin-polarised): from 45 s (bands at 1 k-point) to 3.2 min (bands at 195 k-points) on 16 vCPUs (AMD EPYC), summing to 19 min.", "BoltzTraP2, band interpolation and Boltzmann transport (40 atoms, 16 bands, 453 irreducible k-points): 33 s on 4 vCPUs (Intel Xeon).", "Together these used 5.0 vCPU-hours."]}}